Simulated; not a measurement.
{"formula": "MnV3S6", "space_group": "P6_322", "property": "band gap", "method": {"name": "HSE06, without phonons or spin–orbit coupling", "program": "dft", "known_error": "In our tests on 44 magnetic insulators of 3d metals, HSE06 missed the measured gap, mostly an edge of absorption, by 0.7 eV on average, and was usually too wide."}, "notes": ["Whether the gap is direct is judged in the zone of the magnetic cell, which is twice as large as the crystal's primitive cell and folds its bands.", "HSE06 can open a false gap in a magnetic chalcogenide, pnictide or intermetallic compound of V, Cr, Fe, Co or Ni that is really a metal, or make a real gap far too wide: in one of our tests three times the measured one.", "The remaining notes are on the crystal's structure and ground state.", "Without a U, r²SCAN can turn an insulating sulfide or selenide with moments into a metal, as r²SCAN did GaV₄S₈ in our tests, though most such metals had no gap in HSE06 either.", "r²SCAN can give a metal moments that are too large, or that the real one lacks, and can choose the wrong order."], "caution": "The crystal's structure or ground state is in some doubt; see the notes after the results.", "structure": {"cell": {"a": 5.626, "c": 12.377}, "sites": [["Mn", "2c", "1/3", "2/3", 0.25], ["V", "2a", 0, 0, 0], ["V", "4f", "1/3", "2/3", 0.5006], ["S", "12i", 0.0013, 0.333, 0.6178]], "relaxed_in": "r²SCAN", "starting_structure": "a guess, made by putting other elements into another crystal's structure, and relaxing or resizing it with learned potentials"}, "values": {"band_gap_eV": 0.55, "gap_type": "indirect", "least_direct_gap_eV": 0.84}, "ground_state": {"method": "r²SCAN", "program": "dft", "energy_above_hull_meV_per_atom": 39, "band_gap_eV": 0.0, "magnetic_order": "antiferromagnetic"}, "notes_on_the_results": {"notes": ["The structure was relaxed as a metal's, since r²SCAN leaves it no gap.", "The remaining notes are on the crystal's structure and ground state.", "In its magnetic order, a distortion shifts atoms by up to 0.01 Å, which is averaged out in the structure that is given."]}, "run_times": {"this_property": ["HSE06 single point with band energies, 3 runs (40 atoms, 20 k-points, spin-polarised): from 3.0 min (bands at 5 k-points) to 5.9 min (bands at 12 k-points) on 32 vCPUs (AMD EPYC), summing to 14 min.", "PBEsol+U single point, 4 runs (40 atoms, 4 k-points, spin-polarised): 15 to 37 s each on 4 vCPUs (AMD EPYC), summing to 1.8 min.", "PBEsol+U search for the lowest filling of the orbitals (40 atoms, 4 k-points, spin-polarised, light settings): 23 min on 4 vCPUs (AMD EPYC).", "PBEsol+U single point, 4 runs (40 atoms, 4 k-points, spin-polarised): 77 s to 3.6 min each on 4 vCPUs (AMD EPYC), summing to 11 min.", "PBEsol+U single point (40 atoms, 4 k-points, spin-polarised): 1.9 min on 16 vCPUs (AMD EPYC).", "Together these used 11 vCPU-hours."]}}